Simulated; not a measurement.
{"formula": "Sr8SbAs5", "space_group": "I-4", "property": "Mössbauer parameters", "of": {"nucleus": "121Sb"}, "method": {"name": "r²SCAN+rVV10", "program": "dft", "known_error": "In our tests its isomer shifts missed 16 measured ones by 0.5 mm/s on average, and its quadrupole couplings missed 83 measured ones of various elements, three of them Sb's, by 10% in the median."}, "notes": ["The parameters are for atoms at rest. Velocities are for the γ ray of 37.13 keV. The coupling is eQVzz, for the ground level's tabulated quadrupole moment Q of −543 mb (Stone, IAEA, INDC(NDS)-0833, 2021).", "The isomer shift is against InSb, from the density at the nucleus by a straight line that is fitted to the measured shifts of 16 sites. In our tests that line put InSb itself at +0.47 mm/s, and not at zero. How well it ranks similar crystals hasn't been tested.", "Spin–orbit coupling is left out, which can move the gradients at and beside Sb. In our tests it moved some heavy elements' by next to nothing, and Bi's in Bi₂Se₃ by over half."], "structure": {"cell": {"a": 9.528, "c": 9.458}, "sites": [["Sr", "8g", 0.0695, 0.1845, 0.3097], ["Sr", "8g", 0.0736, 0.3298, 0.9438], ["Sb", "2a", 0, 0, 0], ["As", "2c", 0, 0.5, 0.25], ["As", "8g", 0.1274, 0.2512, 0.627]], "relaxed_in": "r²SCAN+rVV10", "starting_structure": "a calculated one from the Alexandria database"}, "values": {"sites": {"Sb": {"isomer_shift_mm_per_s": 0.82, "quadrupole_coupling_mm_per_s": -1.75, "Vzz_1e21_V_per_m2": 4.0, "asymmetry": 0, "Vzz_axis": "along c"}}}, "ground_state": {"method": "r²SCAN+rVV10", "program": "dft", "energy_above_hull_meV_per_atom": 50, "magnetic_order": "none"}, "notes_on_the_results": {"notes": ["By Löwdin's projections, Sb's valence shell holds 1.46 s and 3.83 p electrons, of which the p orbital along the axis of Vzz holds 1.26 electrons, and the two across it 1.28 each on average. These counts move charge from anions to cations, so they compare only between sites with like neighbours, and to about 0.03 electron. In our tests an imbalance of under 0.2 electron followed the gradient poorly. In a few test crystals an s electron was worth about −19 mm/s of shift, and a p electron +1.", "The remaining notes are on the crystal's structure and ground state.", "The ground state's Fermi level lies about 0.5 eV below a gap of about 1.8 eV, with 2 holes between them for every 14 atoms."]}, "run_times": {"this_property": ["r²SCAN+rVV10 single point with electric field gradients, 2 runs (14 atoms): 13 s (6×6×6 k-mesh) and 25 s (500 k-points) on 16 vCPUs (AMD EPYC).", "r²SCAN+rVV10 single point (14 atoms, 6×6×6 k-mesh): 22 s on 16 vCPUs (AMD EPYC).", "Together these used 16 vCPU-minutes."]}}